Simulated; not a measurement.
{"material": "amorphous SiO₂/largely crystalline HfO₂ with an oxide layer of 75% La and 25% Li", "family": "dipole layers between amorphous silica and largely crystalline hafnia", "design": {"dopant": "La", "codopant": "Li", "share": 25}, "added_cations_1e14_per_cm2": {"La": 5.44, "Li": 1.81}, "method": "Learned potentials made this structure. NEP89 quenched the two films, and PET-MAD relaxed them, and then, with every mass set to 25 u, melted the middle of the stack at 5000 K, held it at 3200 K for 4.5 ps, cooled it to 1400 K in 9 ps and then to 100 K, and relaxed it. r²SCAN at 500 eV (PAW, Γ point, dipole correction) then relaxed it for up to 12 steps, towards 0.12 eV/Å. Atoms tagged 0 stayed where the potentials put them, and those tagged 2 moved as one body. The undoped stacks' and crystalline oxides' values were calculated beforehand in the DFT code, with the same PAW files. A threshold shift is the vacuum step of a blank, which is the same stack with a layer of HfO₂, less this stack's.", "check_against_measurements": "This method missed its check: for six elements, differences between mean shifts were 0.32 V off, where 0.25 was allowed and predicting no change gives 0.44. That supports a large change's direction, and not its size. The other quantities are unchecked. No measured shift was compared for Li.", "limits": "There is no silicon channel, gate metal or fixed charge, and the layer was put at the interface by hand. The potentials have no explicit long-range electrostatics. PET-MAD's energies favour large dipoles more than r²SCAN's do, so it probably exaggerates differences between layers. The slab's free faces can set its gap. The melt's height is fixed by an assumed volume for each oxide, which the added thickness mostly repeats.", "note": "This is one small glass. Its step scatters from glass to glass by 0.6 to 1.2 V, depending on the layer, so only the mean of many is a prediction. A state's shares are as the DFT code divides it among the atoms, and another division would give other shares.", "zero_of_the_shifts": "The blank only adds HfO₂ to HfO₂, which should shift nothing, yet its vacuum step lies 0.26 ± 0.05 V from that of the stack with no layer, for an unknown cause. So the zero of these shifts is unsure by about that much, and those from the blank were mostly more negative than the measured ones.", "threshold_shift_of_all_cells_V": {"mean": -0.738, "standard_error": 0.068, "cells": 127, "mean_from_the_stack_with_no_layer": -0.471}, "r2SCAN": {"vacuum_step_hafnia_less_silica_eV": -1.409, "slab_gap_eV": 4.202, "highest_filled_state_shares": {"O": 0.94, "Si": 0.0, "Hf": 0.03, "Li": 0.01, "La": 0.02}, "lowest_empty_state_shares": {"O": 0.41, "Si": 0.0, "Hf": 0.58, "Li": 0.0, "La": 0.01}, "threshold_shift_V": -0.214, "largest_force_left_eV_per_angstrom": 0.078, "dopants": {"La": {"effective_coordination_number": 5.47, "oxygen_bond_angstrom": 2.433, "share_of_its_oxygens_on_Si": 0.41, "share_of_its_oxygens_on_Hf": 0.55}, "Li": {"effective_coordination_number": 2.66, "oxygen_bond_angstrom": 1.932, "share_of_its_oxygens_on_Si": 0.67, "share_of_its_oxygens_on_Hf": 0.33}}, "Si_O_Si_bridges": 43, "oxygens_on_one_Si": 10, "O_O_bonds": 0}, "structure_from_the_learned_potentials": {"cell_angstrom": [10.5, 10.5, 29.0], "elements": "O Si O Si O O O Si Si Si Si O O O O O O O Si O O O O O O O O Si Si O O O Si Si Si Si O O O O O Si O Si Si O O Si O O O Si Si Si O O Si O O O O O O O O O O Si Si O O Si O O O O Hf O Hf O Hf O O O O O O O Hf O O O O Hf O Hf Hf Hf Hf Hf O O O O O O O O Hf Hf O O O O O O O O Hf Hf O O Hf O Hf O O Hf O Hf O Hf O O Hf O Hf O Hf Hf O Hf O O Li O O O O O O O La O La La La Li O La O La", "tags": "111000110111011110001100110111010010110011110001111000000001000001000001122112111111121221121221221122221211112111222112122222222112112122121122111111111111111111", "positions_angstrom": [[8.644, 6.328, 12.296], [2.499, 2.402, 12.348], [6.034, 2.848, 9.227], [8.991, 2.382, 6.459], [5.299, 9.043, 7.358], [9.316, 6.219, 5.373], [3.653, 1.818, 13.312], [8.68, 0.82, 11.462], [4.609, 7.704, 7.941], [2.204, 5.278, 11.414], [10.01, 2.752, 13.265], [0.592, 9.059, 12.448], [9.418, 9.768, 7.72], [0.976, 2.088, 12.885], [7.083, 5.255, 9.787], [3.242, 6.492, 11.491], [4.49, 4.965, 9.633], [3.86, 3.095, 8.246], [1.38, 1.75, 6.818], [6.755, 5.609, 5.366], [2.611, 4.047, 12.407], [4.569, 7.794, 9.579], [10.026, 8.776, 5.372], [5.055, 3.831, 6.107], [5.954, 3.785, 11.648], [8.002, 1.796, 10.376], [8.08, 2.36, 7.813], [4.548, 7.391, 11.177], [9.794, 5.478, 11.59], [10.306, 8.499, 9.992], [10.437, 7.407, 7.571], [8.823, 1.691, 12.837], [5.292, 5.45, 6.039], [2.692, 6.386, 6.39], [2.593, 0.81, 9.547], [8.342, 5.941, 8.999], [5.921, 6.743, 11.665], [9.589, 5.517, 9.957], [0.071, 2.704, 6.731], [8.96, 0.892, 5.754], [2.017, 4.585, 9.939], [0.534, 9.58, 10.961], [0.814, 5.951, 11.877], [4.466, 8.855, 13.895], [9.948, 10.167, 6.222], [8.339, 5.241, 7.558], [8.464, 3.611, 5.54], [7.199, 1.777, 8.986], [4.918, 7.446, 14.631], [7.557, 10.25, 11.851], [5.04, 4.58, 17.308], [4.161, 2.634, 6.724], [5.199, 0.071, 7.873], [8.218, 5.172, 5.939], [0.951, 0.298, 6.22], [2.693, 2.35, 6.052], [10.4, 7.28, 5.94], [2.547, 5.174, 7.483], [3.906, 0.121, 8.851], [1.892, 10.01, 10.202], [8.208, 7.57, 8.84], [5.4, 6.366, 7.406], [3.919, 6.022, 5.356], [6.625, 0.3, 8.581], [1.715, 1.569, 8.381], [2.803, 1.846, 10.813], [4.995, 1.237, 6.747], [9.597, 8.398, 8.57], [3.162, 4.442, 8.811], [3.12, 7.67, 7.284], [1.366, 6.71, 5.538], [5.866, 4.212, 10.093], [0.483, 1.245, 18.267], [1.849, 9.808, 23.64], [1.85, 6.31, 23.644], [8.346, 9.613, 19.267], [5.016, 4.65, 19.315], [1.847, 2.808, 23.64], [6.766, 8.206, 19.036], [8.632, 1.647, 17.466], [0.157, 1.625, 16.253], [5.565, 6.545, 20.0], [9.837, 5.117, 17.643], [3.221, 5.7, 19.193], [1.906, 7.998, 18.388], [4.254, 4.56, 21.631], [6.353, 2.071, 15.027], [9.504, 4.566, 21.629], [3.0, 8.059, 23.216], [10.09, 0.405, 10.862], [5.761, 9.669, 20.009], [9.507, 8.058, 21.631], [3.302, 9.704, 19.644], [2.996, 1.059, 23.213], [6.775, 1.061, 21.827], [8.66, 6.964, 16.236], [0.414, 9.808, 22.111], [5.665, 6.31, 22.115], [3.635, 7.634, 19.558], [9.832, 8.104, 19.521], [9.5, 1.065, 21.628], [1.529, 4.56, 21.826], [9.54, 9.812, 23.579], [9.538, 2.813, 23.58], [0.209, 6.279, 19.92], [9.542, 6.31, 23.586], [9.759, 2.933, 19.871], [2.806, 5.971, 16.316], [1.803, 10.19, 18.414], [9.069, 4.823, 19.5], [6.779, 4.562, 21.825], [0.323, 9.896, 19.949], [9.732, 0.184, 15.298], [8.197, 6.87, 19.485], [4.25, 1.06, 21.63], [7.101, 6.31, 23.643], [4.291, 9.811, 23.588], [1.589, 10.363, 16.414], [4.719, 0.817, 19.267], [8.246, 1.061, 23.212], [3.143, 1.206, 18.137], [4.291, 6.308, 23.584], [8.25, 8.059, 23.215], [1.534, 8.06, 21.824], [2.996, 4.558, 23.214], [7.098, 2.812, 23.642], [6.781, 8.059, 21.826], [5.661, 2.811, 22.114], [7.1, 9.809, 23.641], [9.356, 1.049, 19.341], [10.025, 7.91, 17.559], [5.662, 9.809, 22.115], [7.015, 5.794, 15.943], [7.209, 4.373, 18.919], [0.411, 2.81, 22.111], [0.225, 6.613, 15.618], [8.248, 4.561, 23.214], [1.525, 1.059, 21.824], [1.068, 6.356, 17.412], [0.413, 6.311, 22.115], [5.244, 2.725, 19.911], [4.78, 6.418, 16.377], [4.256, 8.066, 21.633], [4.288, 2.81, 23.583], [2.087, 4.323, 15.28], [9.726, 3.978, 12.241], [7.316, 8.27, 17.13], [1.89, 2.539, 15.784], [5.694, 0.665, 17.541], [3.115, 9.444, 14.5], [8.589, 8.245, 14.779], [5.722, 9.901, 14.172], [0.682, 8.883, 14.683], [4.458, 8.688, 12.231], [7.214, 3.55, 16.659], [7.354, 8.171, 12.788], [3.64, 1.089, 15.751], [7.039, 5.324, 11.934], [4.842, 7.734, 17.899], [5.99, 1.725, 12.863], [9.818, 3.016, 14.847], [7.448, 10.409, 16.041]]}, "structure_after_r2SCAN": {"cell_angstrom": [10.5, 10.5, 29.0], "elements": "O Si O Si O O O Si Si Si Si O O O O O O O Si O O O O O O O O Si Si O O O Si Si Si Si O O O O O Si O Si Si O O Si O O O Si Si Si O O Si O O O O O O O O O O Si Si O O Si O O O O Hf O Hf O Hf O O O O O O O Hf O O O O Hf O Hf Hf Hf Hf Hf O O O O O O O O Hf Hf O O O O O O O O Hf Hf O O Hf O Hf O O Hf O Hf O Hf O O Hf O Hf O Hf Hf O Hf O O Li O O O O O O O La O La La La Li O La O La", "tags": "111000110111011110001100110111010010110011110001111000000001000001000001122112111111121221121221221122221211112111222112122222222112112122121122111111111111111111", "positions_angstrom": [[8.651, 6.178, 12.292], [2.563, 2.459, 12.28], [6.03, 2.859, 9.216], [8.991, 2.382, 6.459], [5.299, 9.043, 7.358], [9.316, 6.219, 5.373], [3.77, 1.878, 13.168], [8.766, 0.785, 11.36], [4.609, 7.704, 7.941], [2.227, 5.342, 11.403], [10.081, 2.741, 13.116], [0.608, 9.166, 12.384], [9.418, 9.768, 7.72], [1.062, 2.071, 12.822], [7.089, 5.262, 9.774], [3.258, 6.562, 11.505], [4.491, 4.99, 9.603], [3.86, 3.095, 8.246], [1.38, 1.75, 6.818], [6.755, 5.609, 5.366], [2.635, 4.106, 12.396], [4.563, 7.807, 9.557], [10.026, 8.776, 5.372], [5.055, 3.831, 6.107], [5.927, 3.839, 11.61], [7.956, 1.802, 10.391], [8.08, 2.36, 7.813], [4.574, 7.455, 11.154], [9.829, 5.431, 11.522], [10.331, 8.51, 9.972], [10.437, 7.407, 7.571], [8.919, 1.628, 12.755], [5.292, 5.45, 6.039], [2.692, 6.386, 6.39], [2.61, 0.831, 9.533], [8.342, 5.941, 8.999], [5.934, 6.783, 11.626], [9.624, 5.541, 9.9], [0.071, 2.704, 6.731], [8.96, 0.892, 5.754], [2.028, 4.626, 9.94], [0.568, 9.631, 10.887], [0.817, 5.974, 11.861], [4.651, 9.041, 13.737], [9.948, 10.167, 6.222], [8.339, 5.241, 7.558], [8.464, 3.611, 5.54], [7.189, 1.782, 8.977], [5.226, 7.632, 14.372], [7.726, 10.136, 11.7], [5.283, 4.785, 17.011], [4.161, 2.634, 6.724], [5.199, 0.071, 7.873], [8.218, 5.172, 5.939], [0.951, 0.298, 6.22], [2.693, 2.35, 6.052], [10.4, 7.28, 5.94], [2.547, 5.174, 7.483], [3.906, 0.121, 8.851], [1.954, 10.014, 10.18], [8.208, 7.57, 8.84], [5.4, 6.366, 7.406], [3.919, 6.022, 5.356], [6.625, 0.3, 8.581], [1.715, 1.569, 8.381], [2.834, 1.918, 10.743], [4.995, 1.237, 6.747], [9.597, 8.398, 8.57], [3.162, 4.442, 8.811], [3.12, 7.67, 7.284], [1.366, 6.71, 5.538], [5.861, 4.242, 10.056], [0.731, 1.55, 18.048], [2.11, 10.087, 23.324], [2.111, 6.589, 23.328], [8.593, 9.876, 18.952], [5.284, 4.899, 19.0], [2.108, 3.087, 23.325], [7.023, 8.459, 18.749], [8.848, 1.898, 17.213], [0.401, 1.882, 16.042], [5.815, 6.808, 19.688], [9.998, 5.399, 17.345], [3.457, 6.004, 18.845], [2.206, 8.306, 18.055], [4.515, 4.839, 21.315], [6.483, 2.267, 14.778], [9.765, 4.845, 21.314], [3.261, 8.338, 22.9], [10.164, 0.479, 10.677], [6.008, 9.923, 19.708], [9.768, 8.337, 21.315], [3.565, 9.986, 19.368], [3.257, 1.338, 22.897], [7.036, 1.34, 21.511], [8.967, 7.096, 16.034], [0.675, 10.087, 21.795], [5.926, 6.589, 21.799], [3.912, 7.93, 19.232], [10.08, 8.382, 19.204], [9.762, 1.344, 21.312], [1.79, 4.839, 21.51], [9.801, 10.091, 23.263], [9.799, 3.092, 23.265], [0.489, 6.552, 19.571], [9.803, 6.589, 23.27], [9.957, 3.217, 19.568], [3.092, 6.24, 16.048], [2.058, 10.498, 18.168], [9.27, 5.099, 19.195], [7.04, 4.84, 21.509], [0.573, 10.151, 19.656], [9.965, 0.392, 15.144], [8.455, 7.132, 19.216], [4.511, 1.339, 21.315], [7.362, 6.589, 23.328], [4.552, 10.09, 23.272], [1.829, 10.716, 16.194], [4.968, 1.091, 18.992], [8.507, 1.34, 22.896], [3.372, 1.545, 17.937], [4.552, 6.586, 23.268], [8.511, 8.338, 22.899], [1.795, 8.338, 21.509], [3.258, 4.837, 22.899], [7.359, 3.091, 23.326], [7.042, 8.338, 21.511], [5.922, 3.09, 21.798], [7.361, 10.088, 23.325], [9.579, 1.327, 19.054], [10.335, 8.175, 17.26], [5.923, 10.088, 21.8], [7.275, 6.012, 15.627], [7.422, 4.663, 18.606], [0.672, 3.089, 21.796], [0.556, 6.754, 15.421], [8.509, 4.84, 22.898], [1.786, 1.338, 21.508], [1.401, 6.58, 17.23], [0.674, 6.59, 21.799], [5.527, 2.992, 19.622], [5.052, 6.631, 16.117], [4.517, 8.344, 21.318], [4.549, 3.088, 23.267], [2.211, 4.674, 14.921], [9.829, 3.873, 11.992], [7.616, 8.452, 16.866], [2.066, 2.878, 15.538], [5.911, 0.902, 17.267], [3.347, 9.595, 14.447], [8.912, 8.374, 14.568], [5.911, 10.084, 13.963], [0.919, 9.073, 14.595], [4.496, 8.824, 12.097], [7.464, 3.753, 16.304], [7.485, 8.118, 12.76], [3.888, 1.385, 15.57], [6.995, 5.333, 11.941], [5.125, 8.009, 17.583], [6.102, 1.748, 12.643], [9.86, 3.167, 14.656], [7.715, 10.598, 15.774]]}, "run_times": ["melt and quench of 2 cells with the learned potential PET-MAD, 64 runs (162 atoms): 2,010 to 5,324 s each on 4 vCPUs (AMD EPYC, Intel Xeon).", "r²SCAN relaxation, 127 runs (162 atoms): 122 to 1,111 s each on 16 vCPUs (AMD EPYC, Intel Xeon).", "HSE06 single point, 4 runs (162 atoms): 418 to 564 s each on 16 vCPUs (AMD EPYC)."]}